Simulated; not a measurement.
{"property": "formation energy and charge levels of a defect in a 2D semiconductor or insulator", "host": "monolayer WSe₂ (2H)", "formula": "WSe2", "defect": "Ru on a site of Se", "symbol": "Ru_Se", "series": ["Atoms on a site of Se, in monolayer WSe₂, with what is put in changing", "Monolayers with Ru on the site of an anion, with the host changing"], "method": "Plane-wave PAW DFT in our DFT code, on a free-standing monolayer that repeats only in its plane, with no symmetry and no vibrations. r²SCAN+rVV10 made 89 rough relaxations in a cell of 48 sites at one k-point, from different sites, remade bonds, random moves and net spins, and from the lowest neutral shapes among 120 relaxations in the learned potential PET-MAD and in another. r²SCAN+rVV10 relaxed the lowest few at each charge in the main cell of 108 sites at Γ, and HSE06, which has no dispersion here, relaxed the lowest few of those, and each charge's shape at the next. r²SCAN+rVV10 also tried HSE06's lowest. rev-vdW-DF2 relaxed only r²SCAN+rVV10's lowest, or failing that HSE06's. Each of these three functionals has its own lattice, which is held. Forces were brought under 0.025 eV/Å. The charges from −2 to +2 were tried. The screened hybrid is a single point on HSE06's structure. It is r²SCAN with a share of exact exchange that follows the sheet's calculated screening, from 6% at short range to 100% at long range. Spin–orbit coupling is only in the values that name it, which are single points with any moment along the normal. Each listed charge's lowest state in the main cell was tested by our DFT code's search for lower electronic states. A charged cell is corrected to a lone defect by our own form of the dielectric-slab correction (after Komsa and others, Phys. Rev. X 4, 031044), with r²SCAN+rVV10's static polarisabilities and the far atoms' potentials.", "lab_check_and_known_error": "This kind missed its lab check for levels, sites and ionisation energies, and passed it for the type of doping. The levels were measured by tunnelling in Mo and W dichalcogenides on substrates, while these sheets are free, and are themselves uncertain by 0.1 to 0.35 eV. With spin–orbit shifts added, HSE06's one-electron levels missed 21 measured depths by 0.30 eV on average (14% of the gap, against a mark of 10%), mostly by being shallower, and ordered 87% of clearly different pairs rightly. Its charge transition levels missed 12 by 0.29 eV (15%), the screened hybrid's by 0.27 (14%), and both ordered only 55% rightly. HSE06 had the measured type of doping in 24 of 26 cases, and the site, shape or spin in 10 of 14, some of them measured on thicker crystals, and two hosts' ionisation energies missed by 3% on average. Before doubtful measurements were set aside those were 25 of 29, 10 of 15 and, for three hosts, 6%. No formation energy was checked against a measurement. In r²SCAN+rVV10, and mostly in Mo and W dichalcogenides, a cell about twice as large moved formation energies and levels by 0.02 eV on average (under 1% of the mean energy or gap), though a shallow carrier's can move by 0.2. In that functional VASP repeated 49 formation energies to 0.02 eV on average (0.7% of their mean size), and 99 levels to under 0.01 eV (0.3% of the gap). In 59 cases from across this kind, a search with three times the starts found an HSE06 state that was over 0.1 eV lower (4% of a typical gap) at 10 of 195 charges, by up to 0.85 eV, though at none in a Mo or W dichalcogenide.", "definitions": "A defect counts as named while its guests stay near their sites and no other atom leaves its own by most of a bond. Other defects of the same atoms, such as swaps, weren't searched in full. Charge transition levels are thermodynamic, between the lowest shapes and spins found at each charge, and include the weakly screened energy of charging a sheet in vacuum. Of the band gaps, only the screened hybrid's and G₀W₀'s have that energy too, so a level just beyond another method's edge (a negative depth) can be inside a free sheet's gap. The screened hybrid's depths can be a few tenths of an eV too large, as its gap is mostly wider than G₀W₀'s and lacks spin–orbit coupling. A substrate or a dielectric would narrow the gap, and make donors and acceptors shallower. A carrier spreads over the cell if its mean weight on the outer half of the atoms is over 60% of that on all. A charge that is only such a carrier isn't counted, and a method that doesn't hold a charge has no value for its levels. A defect that is positive at mid-gap acts as a donor, and one that is negative as an acceptor, while a neutral one may still be a deep trap. There two charges are given where a level lies within 0.1 eV, and a neutral defect's spread carrier counts as given up. The screening length is 2π times the in-plane polarisability. One-electron levels are Kohn–Sham eigenvalues above that method's valence band, aligned by the far atoms with no charge correction. They're among the ten bands on either side of the last filled one, less those that spread over the cell. Without spin or spin–orbit coupling each holds two electrons. HSE06's solid reservoirs have r²SCAN+rVV10's cells, which are scaled to its own minimum unless they hold layers, chains or molecules. In a limit that is rich in one of the host's elements, the monolayer sets the other's, and no further compound is considered. A method in which the monolayer is unstable against its elements has no such limits. Heights count from the bent sheet, and nearest atoms are in Å from the defect's middle, with z along the normal. Moments are Hirshfeld's. A small v is a vacancy.", "notes": ["HSE06 suits metals poorly, so its formation energies that rest on metallic Ru are less sure, though the levels don't rest on that. In HSE06, r²SCAN+rVV10 and rev-vdW-DF2 that metal has a cohesion of about 5.3, 6.7 and 7.2 eV an atom.", "At the charge +2, HSE06 didn't hold a further hole at the defect.", "In HSE06 the level to the charge -2 lies well inside the conduction band, and isn't listed."], "host_values": {"lattice_constants_Å": {"HSE06": [3.287], "r²SCAN+rVV10": [3.299], "rev-vdW-DF2": [3.304]}, "bonds_in_HSE06_Å": {"W–Se": [2.52]}, "band_gap_eV": {"HSE06": 2.08, "screened hybrid": 2.58, "r²SCAN+rVV10": 1.7, "rev-vdW-DF2": 1.6, "r²SCAN+rVV10 with spin–orbit coupling": 1.41, "G₀W₀ from r²SCAN, on HSE06's structure": 2.35}, "valence_band_from_the_vacuum_eV": {"HSE06": -5.47, "screened hybrid": -5.77, "r²SCAN+rVV10": -5.34, "rev-vdW-DF2": -5.31, "r²SCAN+rVV10 with spin–orbit coupling": -5.09}, "static_screening_length_in_r²SCAN+rVV10_Å": 44.1, "formation_energy_eV_per_formula_unit": {"HSE06": -1.94, "r²SCAN+rVV10": -1.62, "rev-vdW-DF2": -1.48}}, "formation_energy_when_neutral_eV": {"from hcp Ru and solid Se (P3_121)": {"HSE06": 4.11, "r²SCAN+rVV10": 4.59, "rev-vdW-DF2": 4.7}, "on the two limits": "They are lower bounds, since a guest's own compounds with the host's elements may form first, which can raise them by several eV.", "W-rich, with Ru from hcp Ru": {"HSE06": 3.14, "r²SCAN+rVV10": 3.78, "rev-vdW-DF2": 3.96}, "Se-rich, with Ru from hcp Ru": {"HSE06": 4.11, "r²SCAN+rVV10": 4.59, "rev-vdW-DF2": 4.7}}, "charge_with_the_Fermi_level_at_mid_gap": {"HSE06": "0", "screened hybrid": "0", "r²SCAN+rVV10": "0", "rev-vdW-DF2": "0"}, "charges_stable_within_the_gap": {"HSE06": [1, 0, -1], "screened hybrid": [1, 0, -1]}, "charge_transition_levels": [{"transition": "(+1/0)", "from_the_vacuum_eV": {"HSE06": -5.25, "screened hybrid": -5.24, "r²SCAN+rVV10": -5.22, "rev-vdW-DF2": -5.25, "r²SCAN+rVV10 with spin–orbit coupling": -5.2}, "above_the_valence_band_eV": {"HSE06": 0.23, "screened hybrid": 0.52, "r²SCAN+rVV10": 0.13, "rev-vdW-DF2": 0.06, "r²SCAN+rVV10 with spin–orbit coupling": -0.11}, "below_the_conduction_band_eV": {"HSE06": 1.85, "screened hybrid": 2.05, "r²SCAN+rVV10": 1.58, "rev-vdW-DF2": 1.54, "r²SCAN+rVV10 with spin–orbit coupling": 1.52}}, {"transition": "(0/-1)", "from_the_vacuum_eV": {"HSE06": -3.62, "screened hybrid": -3.68, "r²SCAN+rVV10": -3.8, "rev-vdW-DF2": -4.09, "r²SCAN+rVV10 with spin–orbit coupling": -3.8}, "above_the_valence_band_eV": {"HSE06": 1.85, "screened hybrid": 2.08, "r²SCAN+rVV10": 1.54, "rev-vdW-DF2": 1.22, "r²SCAN+rVV10 with spin–orbit coupling": 1.29}, "below_the_conduction_band_eV": {"HSE06": 0.23, "screened hybrid": 0.49, "r²SCAN+rVV10": 0.16, "rev-vdW-DF2": 0.37, "r²SCAN+rVV10 with spin–orbit coupling": 0.12}}], "agreement_of_the_methods": "HSE06, r²SCAN+rVV10 and rev-vdW-DF2 agree on the sign of the formation energy from the elements, and span 0.59 eV, or 13% of the largest. HSE06, screened hybrid, r²SCAN+rVV10 and rev-vdW-DF2 agree on its charge at mid-gap. From the vacuum, the 4 functionals' (+1/0) levels span 0.03 eV, or 1% of HSE06's gap. From the vacuum, the 4 functionals' (0/-1) levels span 0.47 eV, or 23% of HSE06's gap.", "states": [{"charge": 1, "method": "HSE06", "net_spin_μB": 3, "structure": "One Ru lies 0.16 Å outwards from a site of Se, with 3 W at 2.62 Å.", "largest_moments_μB": ["Ru 2.46", "W 0.06", "W 0.06", "W 0.06"], "Bader_charges_e": ["Ru +0.10"], "one_electron_levels_in_the_gap_eV": {"HSE06": ["1.62 (×2): up, empty, 58% on W, 27% on Se, 15% on Ru", "1.07 (×2): down, empty, 62% on Ru, 22% on W, 17% on Se", "1.38: down, empty, 63% on Ru, 20% on W, 17% on Se", "1.82 (×2): down, empty, 58% on W, 23% on Se, 18% on Ru"], "r²SCAN+rVV10 with spin–orbit coupling": ["0.25: empty", "0.35: empty", "0.56: empty", "1.03: empty", "1.11: empty", "1.21: empty", "1.27: empty"]}, "charge_correction_eV": 0.78, "nearest_atoms": ["Ru 0.00 0.00 1.76", "W -1.60 0.92 -0.11", "W -0.01 -1.84 -0.11", "W 1.58 0.92 -0.12", "Se 3.21 -0.01 1.61", "Se 1.61 -2.77 1.61", "Se -1.60 2.79 1.61", "Se -3.22 -0.01 1.61", "Se 1.59 2.79 1.61", "Se -1.62 -2.78 1.61", "Se -0.01 0.00 -1.83"]}, {"charge": 0, "method": "HSE06", "net_spin_μB": 2, "structure": "One Ru lies 0.20 Å outwards from a site of Se, with 3 W at 2.64 (×2) and 2.66 Å and 2 Se at 3.17 Å.", "largest_moments_μB": ["Ru 1.90"], "Bader_charges_e": ["Ru -0.04"], "one_electron_levels_in_the_gap_eV": {"HSE06": ["1.99 (×2): up, empty, 62% on W, 26% on Se, 12% on Ru", "0.11: down, filled, 55% on Ru, 29% on W, 17% on Se"], "r²SCAN+rVV10 with spin–orbit coupling": ["0.23: filled", "1.15 (×2): empty", "1.34: empty", "1.38: empty"]}, "nearest_atoms": ["Ru 0.00 0.00 1.79", "W -1.61 0.93 -0.11", "W -0.02 -1.82 -0.12", "W 1.57 0.93 -0.12", "Se 3.17 0.00 1.60", "Se 1.59 -2.75 1.60", "Se -3.22 0.01 1.60", "Se -1.62 2.79 1.60", "Se -1.63 -2.76 1.59", "Se 1.58 2.80 1.59", "Se -0.02 0.01 -1.83"]}, {"charge": -1, "method": "HSE06", "net_spin_μB": 1, "structure": "One Ru lies 0.06 Å outwards from a site of Se, with 3 W at 2.53 and 2.59 (×2) Å.", "largest_moments_μB": ["Ru 1.08", "W -0.09", "W -0.08", "W 0.07"], "Bader_charges_e": ["Ru -0.24"], "one_electron_levels_in_the_gap_eV": {"HSE06": ["0.14: up, filled, 62% on W, 24% on Se, 14% on Ru", "0.42 (×2): up, filled, 48% on Ru, 32% on W, 20% on Se", "0.81 (×2): down, filled, 56% on Ru, 26% on W, 18% on Se"], "r²SCAN+rVV10 with spin–orbit coupling": ["0.12: filled", "0.38: filled", "0.41: filled", "0.69: filled", "0.73: filled", "1.31: empty"]}, "charge_correction_eV": 0.73, "nearest_atoms": ["Ru 0.00 0.00 1.67", "W 1.59 0.92 -0.07", "W -1.63 0.97 -0.09", "W 0.03 -1.90 -0.09", "Se 3.21 -0.02 1.61", "Se 1.58 2.79 1.61", "Se -3.22 0.02 1.62", "Se -1.59 -2.80 1.62", "Se 1.62 -2.81 1.62", "Se -1.62 2.81 1.62", "Se -0.01 -0.01 -1.76"], "next_states_found": [{"higher_by_eV": {"HSE06": 0.12}, "net_spin_μB": 1, "structure": "One Ru lies 0.36 Å inwards and 0.79 Å sideways from a site of Se, with 4 W at 2.34 (×2), 2.85 and 3.23 Å and 3 Se at 2.64 (×2) and 3.09 Å."}, {"higher_by_eV": {"HSE06": 0.28}, "net_spin_μB": 3, "structure": "One Ru lies 0.20 Å outwards from a site of Se, with 3 W at 2.60 and 2.69 (×2) Å."}]}], "lowest_neutral_shapes_of_the_search": [{"method": "r²SCAN+rVV10, roughly, in the small cell", "above_the_lowest_eV": 0.0, "net_spin_μB": 2, "structure": "One Ru lies 0.17 Å outwards from a site of Se, with 3 W at 2.61 (×2) and 2.64 Å and 2 Se at 3.19 Å."}, {"method": "r²SCAN+rVV10, roughly, in the small cell", "above_the_lowest_eV": 0.31, "net_spin_μB": 0, "structure": "One Ru lies 0.37 Å inwards and 0.81 Å sideways from a site of Se, with 4 W at 2.33 (×2), 2.86 and 3.21 Å and 3 Se at 2.66 (×2) and 3.11 Å."}], "run_times": ["r²SCAN+rVV10 single point in our DFT code (48 atoms): 18 s on 4 vCPUs (AMD EPYC).", "r²SCAN+rVV10 rough relaxations of the search, up to eight in turn, in our DFT code, 21 runs (48 atoms): 96 to 3,687 s each on 4 vCPUs (AMD EPYC, Intel Xeon).", "relaxations with a learned potential, and not DFT (48 atoms): 12 s on one shared H100.", "relaxations with the learned potential PET-MAD, and not DFT (48 atoms): 64 s on 16 vCPUs (Intel Xeon).", "r²SCAN+rVV10 single point in our DFT code, 6 runs (108 atoms): 36 to 255 s each on 16 vCPUs (AMD EPYC, Intel Xeon).", "r²SCAN+rVV10 relaxation in our DFT code, 15 runs (108 atoms): 73 to 1,283 s each on 16 vCPUs (AMD EPYC, Intel Xeon).", "HSE06 single point in our DFT code (108 atoms): 14 s on one H200.", "HSE06 relaxation in our DFT code, 10 runs (108 atoms): 15 to 32 s each on one H100.", "HSE06 search for a lower electronic state in our DFT code, 4 runs (108 atoms): 38 to 109 s each on one H100.", "r²SCAN+rVV10 search for a lower electronic state in our DFT code, 6 runs (108 atoms): 296 to 2,543 s each on 16 vCPUs (AMD EPYC, Intel Xeon).", "screened hybrid single point in our DFT code (108 atoms): 24 s on one H100.", "screened hybrid single point with a search for a lower electronic state in our DFT code, 4 runs (108 atoms): 55 to 165 s each on one H100.", "rev-vdW-DF2 single point in our DFT code (108 atoms): 27 s on 16 vCPUs (AMD EPYC).", "rev-vdW-DF2 relaxation with a search for a lower electronic state in our DFT code, 4 runs (108 atoms): 237 to 333 s each on 16 vCPUs (AMD EPYC, Intel Xeon).", "r²SCAN+rVV10 spin–orbit single point in our DFT code (108 atoms): 14 s on one H100.", "r²SCAN+rVV10 spin–orbit single point with a search for a lower electronic state in our DFT code, 4 runs (108 atoms): 21 to 81 s each on one H100."]}